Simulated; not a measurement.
{"formula": "Nb4AgAu5", "space_group": "P4/mmm", "property": "orbital make-up of the electronic states", "method": {"name": "r²SCAN, with Löwdin's projections of the states", "program": "our DFT code", "known_error": "In our tests on 61 crystals, our DFT code and VASP agreed within 0.05 eV on a centre and 1 point on a share nine times in ten, but another choice of orbitals often changes a share by 10 to 60% of itself, and typically moves a centre by 0.1 eV, or by 0.3 for an early metal's d and 0.7 for a metal's p."}, "notes": ["Our DFT code projects the states on free atoms' orbitals, made orthogonal by Löwdin's method, and our own script averages over energy, so counts and shares are approximate.", "A shell's centre is the mean energy of the middle 80% of its filled states, over all its element's atoms, and its marks are the means around their 10% and 90% points. Its count includes its share of the bonds, so a formally empty shell has one too.", "Energies are from the Fermi level, and states are counted down to −12 eV, or −17 for Nb 4d. A shell may have gaps between its marks, so its centre is a mean and needn't be a level. Weight in a distant band can pull a mark far out, and the centre too.", "Densities of states are of both spins, and are converged to about 5%, except beside narrow peaks and in dips. Those at the Fermi level are averaged over about 0.1 eV, so beside a steep edge they take in its tail.", "The rest of the states lies in shells that aren't named, such as most elements' outer s, or in no orbital, as between the atoms. Most metals' empty p shells aren't projected on, so their neighbours' counts and shares take in part of that weight.", "These states are calculated without spin–orbit coupling, which would split Au 5d."], "values": {"filled_shells": {"Nb 4d": {"electrons_per_atom": 4.3, "centre_eV": -2.31, "lower_mark_eV": -6.1, "upper_mark_eV": -0.4}, "Ag 4d": {"electrons_per_atom": 9.9, "centre_eV": -4.61, "lower_mark_eV": -6.4, "upper_mark_eV": -3.3}, "Au 5d": {"electrons_per_atom": 9.6, "centre_eV": -5.24, "lower_mark_eV": -6.6, "upper_mark_eV": -3.2}}, "states_at_the_fermi_level_per_eV_per_atom": 0.62, "mean_states_per_eV_per_atom_in_ranges_from_the_fermi_level": {"−1.5 to 0 eV": 0.69, "−0.3 to 0 eV": 0.6, "0 to 0.3 eV": 0.78, "0 to 1.5 eV": 0.59}, "shares_at_the_fermi_level_percent": {"Nb 4d": 66, "Au 5d": 12, "Ag 4d": 1, "the rest": 21}, "states_at_the_fermi_level_per_eV_per_atom_of_its_element": {"Nb 4d": 1.03, "Ag 4d": 0.044, "Au 5d": 0.16}}, "structure": {"cell": {"a": 2.892, "c": 20.793}, "sites": [["Nb", "2g", 0, 0, 0.1998], ["Nb", "2g", 0, 0, 0.3999], ["Ag", "1a", 0, 0, 0], ["Au", "1d", 0.5, 0.5, 0.5], ["Au", "2h", 0.5, 0.5, 0.1017], ["Au", "2h", 0.5, 0.5, 0.2998]], "relaxed_in": "r²SCAN", "starting_structure": "a calculated one from the Alexandria database"}, "ground_state": {"method": "r²SCAN", "program": "our DFT code", "energy_above_hull_meV_per_atom": 37, "magnetic_order": "none"}, "notes_on_the_results": {"notes": ["Within 1.5 eV of the Fermi level the density of states, per eV and atom and averaged over about 0.1 eV, is highest (0.98) at the lower end of that range. Within 1.5 eV of the Fermi level it is lowest (0.35) at +1.15 eV."]}, "run_times": {"this_property": ["Our DFT code, r²SCAN single point with density of states (10 atoms, 432 k-points, 2,116-point k-mesh for the density of states): 25 s on 16 vCPUs (AMD EPYC)."]}}